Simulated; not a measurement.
{"formula": "Mg2NiAg", "space_group": "P4/mmm", "property": "relaxed structure and formation energy", "method": {"name": "r²SCAN", "program": "dft", "known_error": "On magnetic metals in our tests, it missed measured formation enthalpies by 0.08 eV per atom and volumes by 2% on average. Its competing phases and elements may have used any of our builds. Put on one zero, their energies agreed within 0.13 meV per atom in nine of ten, but about one magnetic run in fifty ended in another state."}, "notes": ["A learned potential took the relaxation's first steps, and DFT finished it. No distortion of lower symmetry was looked for, except any that an order of spins or orbitals brings, so the crystal may be unstable against one.", "The hull is built from a list of measured and predicted phases of these elements, in the same method. Most of those were relaxed by a learned potential and then loosely by DFT, which in a few left the potential's cell as it was.", "In our tests the cohesive energies of 22 transition metals missed by 0.4 eV per atom on average, and a compound carries its elements' errors in proportion.", "The states at the Fermi level are averaged over about 0.1 eV.", "The formation energy is relative to hcp Mg, ferromagnetic fcc Ni and fcc Ag."], "caution": "Some of these results are doubtful; see the notes after them.", "structure": {"cell": {"a": 3.062, "c": 6.785}, "sites": [["Mg", "2g", 0, 0, 0.2217], ["Ni", "1c", 0.5, 0.5, 0], ["Ag", "1d", 0.5, 0.5, 0.5]], "relaxed_in": "r²SCAN", "before_relaxation": {"source": "a calculated one, made by putting other elements into a structure from the Materials Project or the Crystallography Open Database and relaxing it with the learned potential PET-OMat", "space_group": "P4/mmm", "cell": {"a": 3.104, "c": 6.74}, "sites": [["Mg", "2g", 0, 0, 0.2216], ["Ni", "1c", 0.5, 0.5, 0], ["Ag", "1d", 0.5, 0.5, 0.5]]}}, "values": {"formation_energy_eV_per_atom": -0.136, "energy_above_hull_meV_per_atom": 42, "cohesive_energy_eV_per_atom": 2.87, "band_gap_eV": 0.0, "states_at_fermi_level_per_eV_per_atom": 0.34, "unenhanced_sommerfeld_coefficient_mJ_per_K2_per_mol_of_atoms": 0.8, "density_g_per_cm3": 5.62, "volume_Å3_per_atom": 15.91, "magnetic_order": "antiferromagnetic", "kind_of_order_is_decided_in_this_method": false, "net_moment_μB_per_formula_unit": 0.0, "dimensions_of_bonding": 3, "is_polar": false, "nearest_neighbours_Å": {"Mg–Ni": 2.64, "Mg–Ag": 2.87}, "neighbours": {"Mg": "4 Ni at 2.64 Å, 4 Ag at 2.87 Å and 5 Mg (1 at 3.01 and 4 at 3.06 Å)", "Ni": "8 Mg at 2.64 Å and 4 Ni at 3.06 Å", "Ag": "8 Mg at 2.87 Å and 4 Ag at 3.06 Å"}, "shortest_distances_of_other_pairs_Å": {"Ni–Ag": 3.39}, "lowest_mixture_of_other_formulas": [{"formula": "MgAg", "space_group": "Pm-3m", "share_of_atoms": 0.5, "formation_energy_eV_per_atom": -0.211, "structure_is_from": "the Materials Project"}, {"formula": "Mg2Ni", "space_group": "P6_222", "share_of_atoms": 0.25, "formation_energy_eV_per_atom": -0.123, "structure_is_from": "the Materials Project"}, {"formula": "MgNi2", "space_group": "P6_3/mmc", "share_of_atoms": 0.25, "formation_energy_eV_per_atom": -0.167, "structure_is_from": "the Materials Project"}], "energy_above_that_mixture_meV_per_atom": 42}, "notes_on_the_results": {"notes": ["Learned potentials relaxed some other structures of this formula and put them higher, and DFT didn't calculate them, so one may still be lower. The nearest is in space group Fm-3m, and is estimated to lie about 35 meV per atom higher.", "The relaxed crystal is itself among the listed phases, one built by analogy with a form of Mg₂PdAg.", "The magnetic order is undecided, since the lowest states are too close to rank with confidence. DFT often gives a metal weak moments that the real one lacks, so this one's may not be real."]}, "run_times": {"relaxation_and_ground_state": ["The learned potential PET-OMat, first guess at the structure, which DFT may not use (4 atoms): 16 s on 4 vCPUs (AMD EPYC).", "r²SCAN single point, 10 runs: from 6 s (4 atoms, 486 k-points, light settings) to 31 s (8 atoms, 256 k-points, spin-polarised, light settings) on 4 vCPUs (AMD EPYC), summing to 2.1 min.", "r²SCAN single point (8 atoms, 1,734 k-points, spin-polarised): 21 s on 16 vCPUs (AMD EPYC).", "r²SCAN relaxation (4 atoms, 576 k-points, 9 steps): 14 s on 4 vCPUs (AMD EPYC).", "r²SCAN relaxation, 4 runs (4 atoms): from 11 s (3,150 k-points, spin-polarised, 2 steps) to 22 s (3,468 k-points, spin-polarised, 5 steps) on 16 vCPUs (AMD EPYC), summing to 61 s.", "r²SCAN single point (8 atoms, 243 k-points, spin-polarised, light settings): 14 s on 4 vCPUs (AMD EPYC).", "r²SCAN single point with band energies (8 atoms, 1,734 k-points, bands at 198 k-points, spin-polarised): 29 s on 16 vCPUs (AMD EPYC).", "Together these used 41 vCPU-minutes."]}}